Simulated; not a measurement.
{"formula": "CuBe2", "space_group": "Fd-3m", "property": "relaxed structure and formation energy", "method": {"name": "r²SCAN", "program": "dft", "known_error": "On alloys and other crystals with few anions or none in our tests, it missed measured formation enthalpies by 0.05 eV per atom and volumes by 1.5% on average. Its competing phases and elements may have used one too. Put on one zero, their energies agreed within 0.13 meV per atom in nine of ten, but about one magnetic run in fifty ended in another state."}, "notes": ["A learned potential took the relaxation's first steps, and DFT finished it. No distortion of lower symmetry was looked for, except any that an order of spins or orbitals brings, so the crystal may be unstable against one.", "The hull is built from a list of measured and predicted phases of these elements, in the same method. Most of those were relaxed by a learned potential and then loosely by DFT, which in a few left the potential's cell as it was.", "In our tests the cohesive energies of 22 transition metals missed by 0.4 eV per atom on average, and a compound carries its elements' errors in proportion.", "The states at the Fermi level are averaged over about 0.1 eV.", "The formation energy is relative to fcc Cu and hcp Be."], "structure": {"origin_choice": 2, "cell": {"a": 5.962}, "sites": [["Cu", "8a", 0.125, 0.125, 0.125], ["Be", "16d", 0.5, 0.5, 0.5]], "relaxed_in": "r²SCAN", "before_relaxation": {"source": "a calculated one from the Materials Project", "space_group": "Fd-3m", "origin_choice": 2, "cell": {"a": 5.964}, "sites": [["Cu", "8a", 0.125, 0.125, 0.125], ["Be", "16d", 0.5, 0.5, 0.5]]}}, "values": {"formation_energy_eV_per_atom": -0.149, "energy_above_hull_meV_per_atom": 0, "cohesive_energy_eV_per_atom": 3.98, "band_gap_eV": 0.0, "states_at_fermi_level_per_eV_per_atom": 0.14, "unenhanced_sommerfeld_coefficient_mJ_per_K2_per_mol_of_atoms": 0.34, "density_g_per_cm3": 5.11, "volume_Å3_per_atom": 8.83, "magnetic_order": "none", "dimensions_of_bonding": 3, "is_polar": false, "nearest_neighbours_Å": {"Be–Be": 2.11, "Cu–Be": 2.47}, "neighbours": {"Cu": "12 Be at 2.47 Å and 4 Cu at 2.58 Å", "Be": "6 Be at 2.11 Å and 6 Cu at 2.47 Å [icosahedron]"}, "lowest_mixture_of_other_formulas": [{"formula": "CuBe3", "space_group": "R3m", "share_of_atoms": 0.667, "formation_energy_eV_per_atom": -0.118, "structure_is_from": "the Materials Project"}, {"formula": "CuBe", "space_group": "Pm-3m", "share_of_atoms": 0.333, "formation_energy_eV_per_atom": -0.114, "structure_is_from": "the Materials Project"}], "energy_above_that_mixture_meV_per_atom": -32}, "notes_on_the_results": {"notes": ["Learned potentials relaxed some other structures of this formula and put them higher, and DFT didn't calculate them. The nearest is in space group Ibam, and is estimated to lie about 145 meV per atom higher.", "The relaxed crystal is itself among the listed phases, one from the Materials Project, and the Materials Project or the COD lists a sample in its space group.", "No lower state came from starting with parallel spins."]}, "run_times": {"relaxation_and_ground_state": ["r²SCAN single point, 5 runs (6 atoms): from 4 s (9×9×9 k-mesh, light settings) to 5 s (12×12×12 k-mesh) on 4 vCPUs (AMD EPYC), summing to 23 s.", "r²SCAN relaxation (6 atoms, 9×9×9 k-mesh, 5 steps): 7 s on 4 vCPUs (AMD EPYC).", "r²SCAN single point with band energies (6 atoms, 1,024 k-points, bands at 145 k-points): 5 s on 4 vCPUs (AMD EPYC).", "Together these used 2.3 vCPU-minutes."]}}